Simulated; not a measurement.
{"formula": "AuSn4Sb", "space_group": "Cmcm", "property": "Mössbauer parameters", "of": {"nucleus": "197Au"}, "method": {"name": "r²SCAN", "program": "dft", "known_error": "Those of linear gold(I) were 11 to 38% too small, and those of square-planar gold(III) up to 1.9 mm/s off, most of all where the measured one is near zero."}, "notes": ["Spin–orbit coupling is left out, which can move the gradients at and beside Au, Sn and Sb. In our tests it moved some heavy elements' by next to nothing, and Bi's in Bi₂Se₃ by over half.", "The line was fitted to shifts from −1.47 to +2.45 mm/s, so one outside that range may be further off.", "The remaining notes are on the crystal's structure and ground state.", "r²SCAN puts grey tin, the reference for Sn, about 0.1 eV per atom too far below white tin, the metal (against the real difference in Mehl et al., arXiv:2010.07168). So a metal's formation energy can be about 0.1 eV too high for each Sn atom, as our fit to measured intermetallics also finds, with a wide scatter. That changes its energy above the hull only where elemental Sn is a competing phase."], "values": {"sites": {"Au": {"isomer_shift_mm_per_s": null, "quadrupole_splitting_mm_per_s": -0.89, "Vzz_1e21_V_per_m2": -8.3, "asymmetry": 0.22, "Vzz_axis": "along b (towards a neighbouring Sn)"}}}, "structure": {"cell": {"a": 6.065, "b": 17.785, "c": 5.872}, "sites": [["Au", "4c", 0, 0.1481, 0.25], ["Sn", "4c", 0, 0.3015, 0.25], ["Sn", "4c", 0, 0.6702, 0.25], ["Sn", "8g", 0.2473, 0.5131, 0.25], ["Sb", "4c", 0, 0.8472, 0.25]], "relaxed_in": "r²SCAN", "starting_structure": "a calculated one from the Alexandria database"}, "ground_state": {"method": "r²SCAN", "program": "dft", "energy_above_hull_meV_per_atom": 118, "magnetic_order": "none"}, "notes_on_the_results": {"notes": ["The parameters are for atoms at rest. Velocities are for the γ ray of 77.3 keV. The splitting has the sign of eQVzz, for the ground level's tabulated quadrupole moment Q of +547 mb (Stone, IAEA, INDC(NDS)-0833, 2021).", "At Au the isomer shift comes out as +3.29 mm/s.", "At Au, a coarser mesh of k-points changes the quadrupole splitting by 0.10 mm/s.", "By Löwdin's projections in the DFT code, Au's d orbitals hold 9.61 electrons, and dxy + dx²−y² − (dxz + dyz)/2 − dz² is +0.06, with z along the axis of Vzz. These counts move charge from anions to cations, so they compare only between sites with like neighbours, and to about 0.03 electron. A positive imbalance makes Vzz more positive, but uneven p orbitals, which aren't counted, often outweigh it.", "The isomer shift is against a source in Pt, from the density at the nucleus by a straight line that is fitted to the measured shifts of 12 sites. It misses those by nearly a fifth of their range, so the shift isn't given as a value.", "The remaining notes are on the crystal's structure and ground state.", "The crystal's relaxation began in space group C2/c with 12 atoms in the primitive cell, and ended within 0.03 Å of the higher symmetry of space group Cmcm."]}, "run_times": {"this_property": ["r²SCAN single point with electric field gradients (12 atoms, 600 k-points): 62 s on 16 vCPUs (Intel Xeon).", "r²SCAN single point with electric field gradients on a coarser k-mesh as a check (12 atoms, 270 k-points): 44 s on 4 vCPUs (Intel Xeon).", "r²SCAN single point (12 atoms, 270 k-points): 34 s on 16 vCPUs (Intel Xeon).", "Together these used 29 vCPU-minutes."]}}